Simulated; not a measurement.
{"series": "Loss of F from BFₙMe₃₋ₙ as a radical, in the gas", "what_changes": "the number of F ligands, n", "about": "These values are gathered from the members' own records, and the series may have further members that aren't given here. A pair of members is compared in the methods that have both. The methods disagree on it if two put it in opposite orders, each by more than any stated margin, and it's otherwise too close to tell if one is within that margin. Signs are counted likewise. A percentage is null where the mean size is within the margin. Agreement between methods doesn't show that they're right.", "quantities": [{"quantity": "the reaction's enthalpy at 298 K, in kJ/mol", "methods_and_checks": ["Single points, in Gaussian bases, on PBE0-D3(BJ) structures, with shared vibrational and spin–orbit terms. CCSD(T) is in a triple-zeta basis, with MP2's correction to quadruple zeta. A member may never have been made. The check that follows covers only the members that are marked as within it. On 36 measured main-group bond enthalpies (nearly all to H, halogens or alkyls, and none of them to Ga or In), ωB97M-V is off by a mean of 10 kJ/mol (3.1%), and passes the marks that were set beforehand."], "members": [{"member": "BMe2F", "ωB97M-V": 712.9, "PBE0-D3(BJ)": 689.0, "r²SCAN-D4": 690.5, "ωB97M(2)": 708.2, "CCSD(T)": 707.6}, {"member": "BMeF2", "ωB97M-V": 722.3, "PBE0-D3(BJ)": 699.9, "r²SCAN-D4": 702.2, "ωB97M(2)": 716.8, "CCSD(T)": 718.4}, {"member": "BF3", "ωB97M-V": 712.7, "PBE0-D3(BJ)": 691.0, "r²SCAN-D4": 692.6, "ωB97M(2)": 705.4, "CCSD(T)": 710.5}], "agreement": {"margin": 4.0, "all methods": {"on_each_member's_sign": {"agree": 3, "disagree": 0}, "on_each_pair's_order": {"agree": 2, "disagree": 0, "too_close_to_tell": 1}}, "PBE0-D3(BJ) against ωB97M-V": {"on_each_member's_sign": {"agree": 3, "disagree": 0}, "on_each_pair's_order": {"agree": 2, "disagree": 0, "too_close_to_tell": 1}, "mean_difference": -22.7, "mean_absolute_difference_as_percent_of_the_mean_size": 3.2, "mean_absolute_difference_in_changes_between_members_as_percent_of_their_mean_size": 22.9}, "r²SCAN-D4 against ωB97M-V": {"on_each_member's_sign": {"agree": 3, "disagree": 0}, "on_each_pair's_order": {"agree": 2, "disagree": 0, "too_close_to_tell": 1}, "mean_difference": -20.9, "mean_absolute_difference_as_percent_of_the_mean_size": 2.9, "mean_absolute_difference_in_changes_between_members_as_percent_of_their_mean_size": 24.0}, "ωB97M(2) against ωB97M-V": {"on_each_member's_sign": {"agree": 3, "disagree": 0}, "on_each_pair's_order": {"agree": 2, "disagree": 0, "too_close_to_tell": 1}, "mean_difference": -5.83, "mean_absolute_difference_as_percent_of_the_mean_size": 0.8, "mean_absolute_difference_in_changes_between_members_as_percent_of_their_mean_size": 27.1}, "CCSD(T) against ωB97M-V": {"on_each_member's_sign": {"agree": 3, "disagree": 0}, "on_each_pair's_order": {"agree": 2, "disagree": 0, "too_close_to_tell": 1}, "mean_difference": -3.8, "mean_absolute_difference_as_percent_of_the_mean_size": 0.5, "mean_absolute_difference_in_changes_between_members_as_percent_of_their_mean_size": 32.3}}}, {"quantity": "the length of the bond that breaks, in Å", "methods_and_checks": ["Relaxed in PBE0-D3(BJ), in the DFT code. On 33 measured gas-phase bond lengths, PBE0-D3(BJ) is off by a mean of 0.009 Å (0.5%), and passes the marks that were set beforehand."], "members": [{"member": "BMe2F", "PBE0-D3(BJ)": 1.338}, {"member": "BMeF2", "PBE0-D3(BJ)": 1.323}, {"member": "BF3", "PBE0-D3(BJ)": 1.311}]}]}